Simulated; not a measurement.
{"formula": "Sm2Rh3Ge5", "space_group": "Ibam", "property": "electric field gradients and quadrupole couplings", "method": {"name": "r²SCAN", "program": "our DFT code", "known_error": "In our tests on 74 crystals, none a known magnet or with a U, 83 quadrupole couplings lay typically 10% from the measured ones, but small ones can be far off, and in four salts with nearly degenerate d orbitals Fe's Mössbauer splittings were mostly 1.6 to 3 times too large."}, "notes": ["The gradients are for atoms at rest. Vzz is the tensor's principal value of largest size. A coupling is the size of eQVzz/h, for the isotope's tabulated quadrupole moment Q (Stone, IAEA, INDC(NDS)-0833, 2021). A site's number counts its element's sites in the structure's order.", "The gradients are those of the magnetic state, whose order, uneven filling of the orbitals or slight distortion can give a site a gradient or an asymmetry that the structure's symmetry forbids. Where it makes a site's atoms differ, the largest is given. An NQR line leaves out the hyperfine field of that order, which would split it.", "In our tests on five metals of lanthanides with 4f in the core, each relaxed in both codes, our DFT code's and VASP's gradients at atoms other than the lanthanide and Pt differed by up to a quarter, and small ones and their asymmetries by more.", "Any hyperfine field from the 4f moments of Sm is left out.", "The remaining notes are on the crystal's structure and ground state.", "Sm is calculated as trivalent, with its 4f electrons held in the core, so their moment and levels are left out. Its PAW file is pslibrary's, regenerated with an added f projector that was set by agreement with VASP."], "caution": "Some of these results are doubtful; see the notes after them.", "values": {"sites": {"Sm": {"Vzz_1e21_V_per_m2": null}, "Rh1": {"Vzz_1e21_V_per_m2": -4.11, "asymmetry": 0.05}, "Rh2": {"Vzz_1e21_V_per_m2": -2.51, "asymmetry": 0.98}, "Ge1": {"Vzz_1e21_V_per_m2": 6.59, "asymmetry": 0.17, "Vzz_axis": "along c", "isotope": "73Ge", "quadrupole_coupling_size_MHz": 31.2, "highest_NQR_line_MHz": 5.19}, "Ge2": {"Vzz_1e21_V_per_m2": 8.55, "asymmetry": 0.61, "Vzz_axis": "at 71° to its shortest bond (to Rh)", "isotope": "73Ge", "quadrupole_coupling_size_MHz": 40.5, "highest_NQR_line_MHz": 6.54}, "Ge3": {"Vzz_1e21_V_per_m2": -10.7, "asymmetry": 0.07, "Vzz_axis": "at 25° to its shortest bond (to Rh)", "isotope": "73Ge", "quadrupole_coupling_size_MHz": 50.6, "highest_NQR_line_MHz": 8.43}}}, "structure": {"cell": {"a": 10.063, "b": 11.947, "c": 6.006}, "sites": [["Sm", "8j", 0.2303, 0.3666, 0], ["Rh", "4a", 0, 0, 0.25], ["Rh", "8j", 0.1068, 0.6411, 0], ["Ge", "4b", 0.5, 0, 0.25], ["Ge", "8g", 0, 0.2222, 0.25], ["Ge", "8j", 0.1607, 0.0991, 0]], "relaxed_in": "r²SCAN", "starting_structure": "a calculated one from the Materials Project"}, "ground_state": {"method": "r²SCAN", "program": "our DFT code", "energy_above_hull_meV_per_atom": 0, "magnetic_order_without_4f_moments": "antiferromagnetic", "kind_of_order_is_decided_in_this_method": false}, "notes_on_the_results": {"notes": ["In 10²¹ V/m², Vzz comes out as −2.7 (asymmetry 0.34) at Sm. That isn't given as a value, since the 4f electrons are frozen as a round shell, which leaves out their own gradient.", "By Löwdin's projections, Ge1's p orbital along the axis of Vzz holds 0.86 electrons, and the two across it 0.99 each on average; Ge2's p orbital along the axis of Vzz holds 0.83 electrons, and the two across it 0.98 each on average; Ge3's p orbital along the axis of Vzz holds 1.05 electrons, and the two across it 0.89 each on average. These counts move charge from anions to cations, so they compare only between sites with like neighbours, and to about 0.03 electron. In our tests an imbalance of under 0.2 electron followed the gradient poorly.", "At Rh1 and Rh2, a coarser mesh of k-points may change the gradient by up to a quarter, or by 0.04 × 10²¹ V/m² where it is small.", "Where the asymmetry is near 1, Vzz's sign and axis say little.", "The remaining notes are on the crystal's structure and ground state.", "The crystal's relaxation began in space group C2/c with 20 atoms in the primitive cell, and ended within 0.03 Å of the higher symmetry of space group Ibam.", "The magnetic order is undecided, since the lowest states are too close to rank with confidence. DFT often gives a metal weak moments, outside its 4f shells, that the real one lacks, so this one's may not be real. In the real crystal, ordered 4f spins can induce such weak moments, and set their order."]}, "run_times": {"this_property": ["Our DFT code, r²SCAN single point with electric field gradients, 2 runs (40 atoms, spin-polarised): 6.0 min (84 k-points) and 29 min (162 k-points) on 16 vCPUs (AMD EPYC).", "Our DFT code, r²SCAN single point (40 atoms, 144 k-points, spin-polarised): 25 min on 16 vCPUs (AMD EPYC).", "Together these used 16 vCPU-hours."]}}